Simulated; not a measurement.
{"formula": "Pd2Zn5", "space_group": "P4/mbm", "property": "optical response and colour of a metal", "method": {"name": "r²SCAN", "program": "dft", "known_error": "In our tests on 21 metals, its reflectance near 633 nm missed the measured one by 4 percentage points in the median, but by 19 to 28 in copper, TiN and AuAl₂, and in an earlier test by 38 in VN."}, "notes": ["The spectrum is that of independent particles, without local fields or spin–orbit coupling. The free electrons' damping isn't calculated, but taken as 0.1 eV. The transitions between bands are smeared by 0.1 eV, and their lifetimes, which would smooth peaks and dips, are left out.", "A reflectance is a flat surface's at normal incidence, and the colour is that of its mirror reflection in daylight. They and ε are means over polarisations. The film is free-standing and has that mean ε, and the sunlight is AM1.5G. The sphere is far smaller than the wavelength, and a value for a range is a mean over photon energy.", "The lowest plasmon is taken as the first energy at which ε₁ rises through zero with an ε₂ under 2, or under 5 if that zero is sharp. The strongest peak of energy loss can lie far higher. Over 8 eV ε₁ often grazes zero, so the plasmon can be many eV wide, and another zero could have counted. Its energy hasn't been tested against measurement."], "caution": "The crystal's structure or ground state is in some doubt; see the notes after the results.", "structure": {"cell": {"a": 8.741, "c": 2.733}, "sites": [["Pd", "4g", 0.1827, 0.6827, 0], ["Zn", "2c", 0, 0.5, 0.5], ["Zn", "8j", 0.0582, 0.2054, 0.5]], "relaxed_in": "r²SCAN", "starting_structure": "a guess, made by putting other elements into another crystal's structure, and relaxing or resizing it with learned potentials"}, "values": {"unscreened_plasma_energy_of_free_electrons_eV": 7.25, "least_unscreened_plasma_energy_over_polarisations_eV": 5.72, "polarisation_of_plasmon_and_onset": "across c", "lowest_plasmon_eV": 11.91, "interband_onset_eV": null, "reflectance_percent": {"450 nm": 50, "550 nm": 54, "633 nm": 68, "650 nm": 70}, "permittivity_at_633_nm": {"ε1": -8.6, "ε2": 11}, "interband_ε2": {"0.5 eV": 43, "0.75 eV": 22, "1 eV": 19, "1.25 eV": 12, "1.5 eV": 9.2, "2 eV": 10, "3 eV": 10, "5 eV": 6.4}, "plasmonic_quality_−ε1/ε2_at_633_nm": 0.78, "colour_CIELAB": {"L*": 80, "a*": 7, "b*": 6, "C*": 10}, "sunlight_absorbed_by_an_opaque_piece_percent": 29, "daylight_through_a_10_nm_film_percent": 36, "width_of_hyperbolic_range_eV": 0.0, "absorption_of_a_small_sphere_in_water_um2_per_um3": {"400 to 700 nm": 22, "700 to 1350 nm": 3.8}, "mean_interband_ε2_from_800_to_2500_nm": 19}, "ground_state": {"method": "r²SCAN", "program": "dft", "energy_above_hull_meV_per_atom": 82, "magnetic_order": "none"}, "notes_on_the_results": {"notes": ["The free electrons' plasma energy is 7.25 eV (7.9 across c and 5.7 along c). The plasmon is given for light polarised across c, where the crystal conducts best. With the transitions between bands, the lowest plasmon lies at 11.91 eV, where that polarisation's ε₁ rises through zero and ε₂, with the free electrons' part, is 1.5.", "For light polarised across c, the ε₂ of the transitions between bands is already over 1 at 0.3 eV, the lowest energy that is looked at, so no onset is given. A clear window, in which it stays under 1 just above the plasmon, is looked for only where the plasmon lies under 5 eV.", "At 633 nm, by axis, ε is −11 + 7.2i across c and −4.7 + 19i along c. Depending on the polarisation, it reflects 73% across c and 58% along c, a contrast of 16 points by the unrounded values.", "The absorption of a small sphere of it in water has no strong, clear peak between 0.5 and 5 eV, but rises to 83 μm² per μm³ by 5 eV. The sphere's plasmon needs ε₁ near −3.5 and a small ε₂.", "From 2.81 eV to 3.61 eV, ε₁ is negative for one polarisation and positive for another. But to count as hyperbolic it has to be larger in size than ε₂ in both, and no such range is 0.05 eV wide. Within that stretch it comes nearest at 3.04 eV, where ε is −4.9 + 11i across c and 2.6 + 10i along c.", "The remaining notes are on the crystal's structure and ground state.", "Another structure of this formula, one from Alexandria in space group C2/c, lies 48 meV per atom below the crystal."]}, "run_times": {"this_property": ["r²SCAN single point with independent-particle optics (14 atoms, 288 k-points, 144-point k-mesh for the optics, 184 bands, k·p interpolation between the k-points): 2.6 min on 4 vCPUs (Intel Xeon)."]}}